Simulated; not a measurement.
{"formula": "Sb2OSe2", "space_group": "C2/m", "property": "Seebeck coefficient against doping and temperature", "of": {"carriers": "holes"}, "method": {"name": "Boltzmann equation at a constant relaxation time, on r²SCAN's bands with spin–orbit coupling and without rVV10", "program": "The DFT code and BoltzTraP2 26.3.1", "known_error": "In our only tests with gaps over 1 eV in r²SCAN, on three oxides and TiCoSb, whose gaps reach 2.2 eV, it fell short of all 14 measured coefficients, typically by a third. Our checks add no k-points between the lines that a note describes, so a value can occasionally be off by several times what they show, above all where many bands cross near an edge, as in a supercell."}, "notes": ["Each mass is that of one parabolic band with as many holes and the same conductivity or Seebeck coefficient. Those are of the holes alone, and count the undoped crystal's own among them.", "The values without an axis are for grains of all orientations side by side. In so low a symmetry the axes are the conductivity's principal ones, which are found anew at each doping and temperature.", "While one sign of carrier conducts, the coefficient depends on how the relaxation time changes with energy, and not on its length. The second set of values has scattering in proportion to the density of states, which in doped crystals missed measurements by more, nearly always falling short, and sometimes had the wrong sign.", "Doping only moves the Fermi level in the static crystal's bands, which is crude at 10²¹ per cm³. Phonon drag and polarons are left out, and whether the crystal can be so doped or so heated isn't calculated.", "The remaining notes are on the crystal's structure and ground state.", "Without spin–orbit coupling, a narrow gap in r²SCAN+rVV10 of a compound of Sb, Te, Hg or Tl can be too wide as well as too narrow."], "caution": "Some of these results are doubtful; see the notes after them.", "structure": {"cell": {"a": 11.375, "b": 4.106, "c": 10.528, "beta": 103.53}, "sites": [["Sb", "4i", 0.1144, 0, 0.3786], ["Sb", "4i", 0.2009, 0, 0.8713], ["O", "4i", 0.2587, 0, 0.0677], ["Se", "4i", 0.3462, 0, 0.413], ["Se", "4i", 0.413, 0, 0.8119]], "relaxed_in": "r²SCAN+rVV10", "starting_structure": "a calculated one, made by putting other elements into a structure from the Materials Project or the Crystallography Open Database and relaxing it with the learned potential PET-OMat"}, "values": {"net_doping_per_cm3": [1e+18, 1e+19, 1e+20, 1e+21], "seebeck_coefficient_microvolt_per_K": {"300 K": [681, 483, 288, 112], "600 K": [756, 558, 361, 167], "900 K": [-123, 561, 397, 201]}, "seebeck_coefficient_with_scattering_by_density_of_states_microvolt_per_K": {"300 K": [601, 404, 212, 56], "600 K": [703, 516, 319, 142], "900 K": [-639, 310, 379, 197]}, "seebeck_coefficient_by_axis_microvolt_per_K": {"best conducting": {"300 K": [684, 486, 290, 109], "600 K": [752, 554, 356, 160], "900 K": [-562, 575, 384, 185]}, "second": {"300 K": [667, 469, 276, 102], "600 K": [753, 555, 357, 167], "900 K": [676, 603, 410, 218]}, "third": {"300 K": [725, 527, 333, 155], "600 K": [778, 589, 391, 192], "900 K": [544, 406, 412, 213]}}, "conductivity_over_relaxation_time_1e18_per_ohm_m_s": {"300 K": [0.022, 0.22, 2.1, 16], "600 K": [0.013, 0.13, 1.3, 11], "900 K": [0.031, 0.1, 0.99, 8.9]}, "conductivity_over_relaxation_time_by_axis_1e18_per_ohm_m_s": {"best conducting": {"300 K": [0.034, 0.34, 3.3, 25], "600 K": [0.021, 0.21, 2.0, 17], "900 K": [0.059, 0.15, 1.5, 13]}, "second": {"300 K": [0.026, 0.26, 2.5, 18], "600 K": [0.015, 0.15, 1.4, 12], "900 K": [0.018, 0.11, 1.1, 10]}, "third": {"300 K": [0.0055, 0.055, 0.55, 5.4], "600 K": [0.0047, 0.046, 0.46, 4.4], "900 K": [0.017, 0.045, 0.39, 3.6]}}, "undoped_seebeck_coefficient_microvolt_per_K": {"600 K": -633, "900 K": -479}, "undoped_seebeck_coefficient_with_scattering_by_density_of_states_microvolt_per_K": {"600 K": -924, "900 K": -654}, "undoped_seebeck_coefficient_by_axis_microvolt_per_K": {"best conducting": {"600 K": -926, "900 K": -642}, "second": {"600 K": 392, "900 K": 144}, "third": {"600 K": 855, "900 K": 649}}, "undoped_conductivity_over_relaxation_time_1e18_per_ohm_m_s": {"600 K": 0.00087, "900 K": 0.045}, "undoped_conductivity_over_relaxation_time_by_axis_1e18_per_ohm_m_s": {"best conducting": {"600 K": 0.0021, "900 K": 0.11}, "second": {"600 K": 0.00025, "900 K": 0.012}, "third": {"600 K": 0.00024, "900 K": 0.0095}}, "undoped_carriers_of_each_sign_per_cm3": {"600 K": 1.1e+16, "900 K": 6.1e+17}, "fermi_level_below_the_valence_band_top_eV": {"300 K": [-0.14, -0.08, -0.02, 0.06], "600 K": [-0.35, -0.23, -0.11, 0.02], "900 K": [-0.56, -0.4, -0.22, -0.03]}, "conductivity_mass_in_electron_masses": {"300 K": [1.3, 1.3, 1.3, 1.7], "600 K": [2.1, 2.1, 2.1, 2.5], "900 K": [2.8, 2.8, 2.9, 3.2]}, "seebeck_mass_in_electron_masses": {"300 K": [4.3, 4.3, 4.3, 4.1], "600 K": [3.8, 3.8, 3.8, 3.6], "900 K": [3.4, 3.4, 3.4, 3.2]}, "highest_power_factor_over_relaxation_time_1e10_W_per_m_K2_s": {"300 K": 24, "600 K": 32, "900 K": 36}, "doping_at_that_power_factor_per_cm3": {"300 K": 4e+20, "600 K": 8e+20, "900 K": 1e+21}, "seebeck_coefficient_at_that_power_factor_microvolt_per_K": {"300 K": 172, "600 K": 189, "900 K": 201}, "gap_of_these_bands_eV": 1.05}, "ground_state": {"method": "r²SCAN+rVV10", "program": "dft", "energy_above_hull_meV_per_atom": 6, "magnetic_order": "none"}, "notes_on_the_results": {"notes": ["The undoped crystal's own electrons and holes change the coefficient by 10 μV/K or more up to 10¹⁹ per cm³ at 900 K, and the second set's often at heavier doping and lower temperature too. Those values, of which some even have their sign reversed, hang on the gap, and on giving electrons and holes the same relaxation time. r²SCAN usually makes a gap too narrow. HSE06 gives these bands a gap of 1.35 eV.", "The bands have a gap of 1.05 eV, against a gap of 1.10 eV without spin–orbit coupling.", "Within 0.3 eV of their top, the valence bands have maxima at a point near k = (1, 0.27, −0.5) (2 valleys), at a point near k = (0.99, 0.14, 0) (2 valleys, 0.01 eV lower), at the zone-boundary point k = (0, 0, 0.5) (one valley, 0.01 eV lower), at a point near k = (0.99, 0.07, 0.03) (2 valleys, 0.17 eV lower) and further off at other points. Here k is in the reciprocal axes of the conventional cell. Valleys with a barrier of under 15 meV between them count as one. Where two bands cross, the interpolation can make the crossing look like a valley.", "The sums count the calculated bands' states within 1.2 eV of the band edges, with BoltzTraP2's limit on the Fermi function's argument (fd._FD_XMAX) set to 60. For the second set, our script finds the mean squared velocity at each energy in bins of 0.005 meV, on up to eight randomly shifted k-meshes.", "BoltzTraP2 interpolated the bands from 1,432 k-points that symmetry leaves distinct, and misses further points near the edges by about 1 meV. The crystal's lattice planes lie up to 10.2 Å apart, so each k-point near a band edge was put on a line of 12 across the zone, at right angles to those planes. As a check, the sums were repeated with lines of half as many, and with a Fourier series that is smoother from one line to the next, each time with other random shifts. That changes the given tables of Seebeck coefficients and conductivities by 1% or less, with a coefficient's size taken as at least 86 μV/K and at most 500.", "The undoped values hang on the gap, and the coefficient above all on the assumption that electrons and holes have the same relaxation time. At 600 K they hold only for a perfect crystal, since a real one's defects can outnumber so few carriers. At 300 K so few carriers cross the gap that they aren't given.", "The highest power factor is sought among the dopings of 10¹⁷ to 10²¹ per cm³ that give the coefficient the carriers' own sign, and leave the Fermi level within 0.5 eV of the gap. At 900 K it is still rising at one of those limits."]}, "run_times": {"this_property": ["r²SCAN single point, 2 runs (10 atoms): 10 s (48 k-points) and 20 s (180 k-points) on 4 vCPUs (AMD EPYC).", "r²SCAN single point with band energies (10 atoms, 48 k-points, bands at 88 k-points): 10 s on 16 vCPUs (AMD EPYC).", "r²SCAN single point with band energies, 3 runs (10 atoms, 48 k-points): from 11 s (bands at 15 k-points) to 22 s (bands at 42 k-points) on 4 vCPUs (AMD EPYC), summing to 45 s.", "r²SCAN+SOC single point with band energies, 5 runs (10 atoms, 48 k-points): from 13 s (bands at 53 k-points) to 95 s (bands at 259 k-points) on 16 vCPUs (Intel Xeon), summing to 4.6 min.", "r²SCAN+SOC single point with band energies, 3 runs (10 atoms, 48 k-points): from 64 s (bands at 240 k-points) to 85 s (bands at 239 k-points) on 16 vCPUs (Intel Xeon), summing to 3.6 min.", "BoltzTraP2, band interpolation and Boltzmann transport, 3 runs (10 atoms, 9 bands): from 34 s to 78 s (both of those: 1,432 irreducible k-points) on 4 vCPUs (Intel Xeon), summing to 2.9 min.", "BoltzTraP2, band interpolation and search for valleys (10 atoms, 9 bands, 720 irreducible k-points): 31 s on 4 vCPUs (AMD EPYC).", "Together these used 2.5 vCPU-hours."]}}